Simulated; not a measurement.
{"formula": "SrCuIn", "space_group": "C2/m", "property": "optical response and colour of a metal", "method": {"name": "r²SCAN", "program": "dft", "known_error": "In our tests on 21 metals, its reflectance near 633 nm missed the measured one by 4 percentage points in the median, but by 19 to 28 in copper, TiN and AuAl₂, and in an earlier test by 38 in VN."}, "notes": ["The spectrum is that of independent particles, without local fields or spin–orbit coupling. The free electrons' damping isn't calculated, but taken as 0.1 eV. The transitions between bands are smeared by 0.1 eV, and their lifetimes, which would smooth peaks and dips, are left out.", "A reflectance is a flat surface's at normal incidence, and the colour is that of its mirror reflection in daylight. They and ε are means over polarisations. The film is free-standing and has that mean ε, and the sunlight is AM1.5G. The sphere is far smaller than the wavelength, and a value for a range is a mean over photon energy.", "r²SCAN puts the filled d bands of Cu too high, so any transitions from them begin too low, in a true metal by some tenths of an eV.", "The lowest plasmon is taken as the first energy at which ε₁ rises through zero with an ε₂ under 2, or under 5 if that zero is sharp. The strongest peak of energy loss can lie far higher. Over 8 eV ε₁ often grazes zero, so the plasmon can be many eV wide, and another zero could have counted. Its energy hasn't been tested against measurement."], "structure": {"cell": {"a": 12.648, "b": 4.441, "c": 5.676, "beta": 101.52}, "sites": [["Sr", "4i", 0.1164, 0, 0.321], ["Cu", "4i", 0.2141, 0, 0.8859], ["In", "4i", 0.4026, 0, 0.1877]], "relaxed_in": "r²SCAN", "starting_structure": "a calculated one from the Alexandria database"}, "values": {"unscreened_plasma_energy_of_free_electrons_eV": 4.06, "least_unscreened_plasma_energy_over_polarisations_eV": 2.82, "polarisation_of_plasmon_and_onset": "in the direction in which the crystal conducts best", "lowest_plasmon_eV": 10.61, "interband_onset_eV": null, "reflectance_percent": {"450 nm": 52, "550 nm": 55, "633 nm": 66, "650 nm": 67}, "permittivity_at_633_nm": {"ε1": -8.8, "ε2": 11}, "interband_ε2": {"0.5 eV": 59, "0.75 eV": 33, "1 eV": 32, "1.25 eV": 25, "1.5 eV": 20, "2 eV": 9.8, "3 eV": 5.6, "5 eV": 3.8}, "plasmonic_quality_−ε1/ε2_at_633_nm": 0.84, "colour_CIELAB": {"L*": 80, "a*": 4, "b*": 5, "C*": 6}, "sunlight_absorbed_by_an_opaque_piece_percent": 37, "daylight_through_a_10_nm_film_percent": 39, "width_of_hyperbolic_range_eV": 0.0, "absorption_of_a_small_sphere_in_water_um2_per_um3": {"400 to 700 nm": 31, "700 to 1350 nm": 5.1}, "mean_interband_ε2_from_800_to_2500_nm": 31}, "ground_state": {"method": "r²SCAN", "program": "dft", "energy_above_hull_meV_per_atom": 54, "magnetic_order": "none"}, "notes_on_the_results": {"notes": ["The free electrons' plasma energy is 4.06 eV (4.8 along b, 4.3 nearly perpendicular to the bc plane and 2.8 at 4° from c). The plasmon is given for light polarised in the direction in which the crystal conducts best. That polarisation's ε₁ first rises through zero at 3.13 eV, but with an ε₂ of 5.4 that is too damped to count as a plasmon. The lowest zero that is sharp, or has little loss, is the plasmon at 10.61 eV.", "Up to 8 eV, the mean ε₂ of the transitions between bands has a local peak of 7.7 at 3.9 eV. For light polarised in the direction in which the crystal conducts best, the ε₂ of the transitions between bands is already over 1 at 0.3 eV, the lowest energy that is looked at, so no onset is given. A clear window, in which it stays under 1 just above the plasmon, is looked for only where the plasmon lies under 5 eV.", "At 633 nm, by axis, ε is −14 + 11i at 49° from a, −7.3 + 8.0i along b and −5.6 + 13i at 38° from c. Depending on the polarisation, the reflectance runs from 62 to 72%, a contrast of 10 points.", "The absorption of a small sphere of it in water has no strong, clear peak between 0.5 and 5 eV, but rises to 132 μm² per μm³ by 5 eV. The sphere's plasmon needs ε₁ near −3.5 and a small ε₂.", "From 0.49 eV to 1.57 eV, ε₁ is negative for one polarisation and positive for another, and that is the widest of several such stretches. But to count as hyperbolic it has to be larger in size than ε₂ in both, and no such range is 0.05 eV wide. Within that stretch it comes nearest at 0.80 eV, where ε is −38 + 32i along b and 20 + 27i at 6° from c."]}, "run_times": {"this_property": ["r²SCAN single point with independent-particle optics (6 atoms, 420 k-points, 210-point k-mesh for the optics, 98 bands, k·p interpolation between the k-points): 1.7 min on 4 vCPUs (AMD EPYC)."]}}